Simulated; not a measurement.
{"formula": "InGaAs2", "space_group": "P-4m2", "property": "surface energy and band edges", "of": {"face": "(1 0 0)", "terminations": ["InAs, with GaAs at 2.07 Å beneath it as cut", "GaAs, with InAs at 2.07 Å beneath it as cut"]}, "method": {"name": "r²SCAN+rVV10 on a slab, with HSE06 for the band edges that are marked so", "program": "dft", "known_error": "In our tests on ten faces, ionisation energies were on average 0.4 eV off in HSE06 and 0.8 in r²SCAN, and up to 1.1 and 1.7 too low (MgO), and seven faces' affinities 0.3 and 0.4 eV off on average, and up to 0.9 and 1.2; the surface energy is untested."}, "notes": ["The cut breaks 4.1 Ga–As (2.47 Å) and 4.1 In–As (2.61 Å) bonds per nm², for the two new faces together.", "The slab's two sides differ, so its energy and stress are their means, and any pair of numbers is in the order of the terminations.", "The slab is bare and stoichiometric. A learned potential (PET-OMat) chose its cut and starting positions, from which r²SCAN+rVV10 relaxed it, with its middle held. A reconstruction may have been missed."], "caution": "The crystal's structure or ground state is in some doubt; see the notes after the results.", "values": {"mean_surface_energy_J_per_m2": 0.74, "ionisation_energy_eV": [4.92, 5.13], "electron_affinity_eV": [4.56, 4.78], "ionisation_energy_hse06_eV": [5.05, 5.28], "electron_affinity_hse06_eV": [4.35, 4.57], "mean_tensile_surface_stress_averaged_over_directions_N_per_m": 0.6, "outer_atoms_move_out_from_slab_middle_A": [{"In": -0.43, "As": 0.19}, {"Ga": -0.48, "As": 0.31}]}, "structure": {"cell": {"a": 4.136, "c": 5.898}, "sites": [["In", "1a", 0, 0, 0], ["Ga", "1c", 0.5, 0.5, 0.5], ["As", "2g", 0, 0.5, 0.2702]], "relaxed_in": "r²SCAN+rVV10", "starting_structure": "a calculated one from the Materials Project", "slab": {"atoms": 24, "thickness_A": 24.8, "surface_cell": {"a": 4.14, "b": 5.9, "gamma": 90.0}}}, "ground_state": {"method": "r²SCAN+rVV10", "program": "dft", "energy_above_hull_meV_per_atom": 23, "magnetic_order": "none"}, "notes_on_the_results": {"notes": ["The remaining notes are on the crystal's structure and ground state.", "Another structure of this formula, one from Alexandria in space group I-42d, lies 15 meV per atom below the crystal.", "In r²SCAN+rVV10, a gap as narrow as this crystal's is often half the real one, or less."]}, "run_times": {"this_property": ["The learned potential PET-OMat, first guess at the structure, which DFT may not use (4 atoms): 8 s on 4 vCPUs (AMD EPYC).", "The learned potential PET-OMat, screening and relaxations of candidate slabs, 3 runs (at most 128 atoms): from 32 s (1 face) to 2.1 min (12 faces) on 16 vCPUs (AMD EPYC), summing to 3.3 min.", "r²SCAN+rVV10 single point, 13 runs: from 5 s (4 atoms, 315 k-points) to 91 s (24 atoms, 35 k-points, cell with vacuum) on 4 vCPUs, summing to 6.8 min.", "r²SCAN+rVV10 single point, 3 runs (cell with vacuum): from 17 s (32 atoms, 25 k-points) to 60 s (40 atoms, 20 k-points) on 16 vCPUs, summing to 95 s.", "r²SCAN+rVV10 relaxation in a fixed cell, 4 runs (cell with vacuum): from 13 s (16 atoms, 24 k-points, 4 steps) to 26 s (24 atoms, 16 k-points, 5 steps) on 16 vCPUs (AMD EPYC), summing to 75 s.", "r²SCAN+rVV10 relaxation in a fixed cell, 2 runs (cell with vacuum, 5 steps): 5 s (24 atoms, 24 k-points) and 5 s (40 atoms, 12 k-points) on one H100 GPU.", "r²SCAN+rVV10 relaxation in a fixed cell, 2 runs (cell with vacuum, 5 steps): 69 s (24 atoms, 16 k-points) and 1.7 min (28 atoms, 12 k-points) on 4 vCPUs (Intel Xeon 6975P-C).", "r²SCAN+rVV10 single point with band energies, 4 runs (cell with vacuum): from 30 s (32 atoms, 25 k-points, bands at 17 k-points) to 81 s (40 atoms, 20 k-points, bands at 22 k-points) on 16 vCPUs (AMD EPYC), summing to 3.7 min.", "r²SCAN+rVV10 single point with band energies (4 atoms, 245 k-points, bands at 1 k-point): 3 s on 4 vCPUs (AMD EPYC 9R45).", "HSE06 single point with band energies (4 atoms, 245 k-points, bands at 1 k-point): 12 s on 16 vCPUs (AMD EPYC).", "HSE06 single point, 4 runs (cell with vacuum): from 3.7 min (24 atoms, 9 k-points) to 15 min (28 atoms, 6 k-points) on 16 vCPUs (AMD EPYC), summing to 26 min.", "Together these used 10 vCPU-hours and 10 s of an H100.", "These runs were for 4 cuts of its faces together."]}}